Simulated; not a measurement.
{"formula": "Bi2Se3", "space_group": "C2/m", "property": "point defect", "of": {"defect": "Se on Bi's site", "site": ["Bi", "4i", 0.2331, 0, 0.6989]}, "method": {"name": "HSE06 supercell at one k-point, with the atoms held where r²SCAN+rVV10 left them after a search in PBEsol, and corrected for its size", "program": "VASP 6.6.1, with our DFT code for the band gap and the permittivities, our DFT code for the step to the valence-band top, and pydefect 0.10.1 for the correction", "known_error": "This sort of defect wasn't checked systematically, but donors' levels deeper than 0.1 eV were 0.3 eV from measured ones on average, and anion vacancies' 0.5 eV. Any check of this hybrid's levels against measurement, here or in the notes, used r²SCAN's step from the supercell's highest filled level to the valence-band top. None was repeated with the hybrid's own step, which is used here. That step is calculated in our DFT code, and is taken to be the same in VASP."}, "notes": ["The remaining notes are on the crystal's structure and ground state.", "The ground state's two gaps alone don't show whether spin–orbit coupling has inverted the bands.", "Without spin–orbit coupling, the gap in r²SCAN+rVV10 of a compound of Pb, Bi or Po can be far wider than the real one, as it is in PbTe and Bi₂Te₃.", "With spin–orbit coupling a gap in r²SCAN+rVV10 is usually too narrow, unless the bands are inverted, so it needn't be nearer the real one than the gap without."], "caution": "Some of these results are doubtful; see the notes after them.", "structure": {"cell": {"a": 14.923, "b": 4.044, "c": 9.557, "beta": 93.8}, "sites": [["Bi", "4i", 0.0217, 0, 0.2916], ["Bi", "4i", 0.2331, 0, 0.6989], ["Se", "4i", 0.1705, 0, 0.1391], ["Se", "4i", 0.3597, 0, 0.5049], ["Se", "4i", 0.4323, 0, 0.1439]], "relaxed_in": "r²SCAN+rVV10", "starting_structure": "a calculated one from the Materials Cloud three-dimensional crystals database, as copied in the data set Massive Atomic Diversity"}, "values": {"host_band_gap_eV": 0.84, "stable_charges": [1, -1], "further_charges_may_be_stable": true, "transition_levels": [{"charges": "+1/-1", "above_valence_band_eV": 0.76, "below_conduction_band_eV": 0.08}]}, "ground_state": {"method": "r²SCAN+rVV10", "program": "our DFT code", "energy_above_hull_meV_per_atom": 62, "magnetic_order": "none"}, "notes_on_the_results": {"notes": ["Charges from +1 to −1 were calculated, in a supercell of 50 atoms whose images lie 9.6 Å apart. There, at one mean-value k-point, away from Γ, VASP relaxed ten defect structures with PBEsol, and then, with r²SCAN+rVV10, the best at each charge that the defect held. A relaxation stops, often at its first step in the second functional, once it is predicted to gain under 4 meV more in the first or 8 meV in the second, and that gain is counted. One that runs out of steps may have up to 50 meV left. The size correction (after Kumagai and Oba) uses a static permittivity of 14 to 81 by axis. Of two sites it is on the one that is lowest at a charge of +1, by 0.03 eV in PBEsol. Its other charges were started only there, and on another site its levels may differ.", "VASP then ran HSE06 on three of the defect's structures and on the perfect cell, with the atoms held. Those are the states that were stable in r²SCAN or might become so, and the hybrid hasn't tested any other charge. The valence-band top is the perfect cell's highest level, moved by HSE06's own step from its k-point to the true top, and the gap of 0.8 eV is HSE06's by our DFT code. These values leave out spin–orbit coupling, which narrows the ground state's gap by 0.23 eV. The step from the perfect cell's highest filled level to the valence-band top is 0.09 eV, by two HSE06 runs in our DFT code on r²SCAN+rVV10's structures: the perfect supercell at its one k-point, and the crystal's own cell on a k-mesh. Having only one k-point shifts that level, usually downwards through the exact exchange, and counting the step from it cancels that error.", "As the Fermi level rises through the gap, the defect's charge goes from +1 to −1. (+1/−1) lies 0.76 eV above the valence-band top and 0.08 eV below the conduction-band bottom. It takes more than one electron at once, but there the charge 0 lies 0.08 eV higher by a hydrogen-like estimate, so near that a negative U isn't shown.", "Counting from the valence-band top, the study from r²SCAN+rVV10's energies, in the same gap, has (+1/−1) at 0.69 eV.", "At a charge of +1, it has 4 Se at 2.42 to 3.19 Å, where Bi had 5 Se at 2.73 to 3.07 Å (of which 1 Se is now 3.42 Å away), and lies 0.5 Å off the site, and one Se atom has moved 1.1 Å away from the defect's site. At a charge of −1, it has 2 Se at 2.39 to 2.46 Å, where Bi had 5 Se at 2.73 to 3.07 Å (of which 3 Se are now 3.35 to 3.41 Å away), and lies 0.9 Å off the site, and 2 Se atoms have moved 0.6 to 0.7 Å away from the defect's site.", "Places off the site weren't searched at a charge of +1, and so small an ion may lie lower at one. Only the nearest neighbours are listed, so longer bonds may be left out.", "The level (+1/−1) lies so near the conduction-band bottom that the charge −1 may not be stable.", "The remaining notes are on the crystal's structure and ground state.", "The crystal lies 62 meV per atom above another structure of this formula, a measured one (COD 9011965) in space group R-3m."]}, "run_times": {"this_property": ["Our DFT code, r²SCAN single point, 2 runs (10 atoms): 9 s (40 k-points) and 14 s (144 k-points) on 4 vCPUs (AMD EPYC).", "Our DFT code, r²SCAN single point with band energies (10 atoms, 96 k-points, bands at 140 k-points): 14 s on 16 vCPUs (AMD EPYC).", "Our DFT code, r²SCAN single point with band energies, 5 runs (10 atoms): from 15 s (81 k-points, bands at 4 k-points) to 21 s (96 k-points, bands at 39 k-points) on 4 vCPUs (AMD EPYC), summing to 87 s.", "Our DFT code, HSE06 single point with band energies (10 atoms, 60 k-points, bands at 6 k-points): 3.0 min on 16 vCPUs (AMD EPYC).", "Our DFT code, r²SCAN DFPT Γ-point phonons, permittivity and Born charges with their ground state (10 atoms, 144 k-points, further k-points of its own for the field's response): 2.1 min on 16 vCPUs (AMD EPYC).", "pydefect, finite-size charge corrections, 11 runs: 2 to 3 s each on 4 vCPUs, summing to 31 s.", "Our DFT code, HSE06 single point of the perfect supercell for the step to the valence-band top (50 atoms, 1 k-point): 3.1 min on 16 vCPUs (Intel Xeon).", "Our DFT code, HSE06 single point with band edges for the step to the valence-band top (10 atoms, 84 k-points): 5.7 min on 16 vCPUs (Intel Xeon).", "Its runs, timed or not, include those on the perfect crystal, and the semilocal search for the defect's structures."]}}